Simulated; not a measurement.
{"formula": "YB2", "space_group": "P6/mmm", "property": "relaxed structure and ground state", "method": {"name": "PBEsol", "program": "VASP 6.6.1", "in_general": "The crystal is relaxed with density functional theory in VASP, a plane-wave PAW code, using PBEsol, a GGA functional, with spin. DFT starts from a learned potential's guess (PET-MAD or PET-OMat) where that lies near the starting structure, and from the starting structure too where the guess goes far. A few collinear magnetic orders are tried wherever a moment survives, and the relaxation keeps the starting symmetry unless such an order lowers it. All this is at 0 K, for perfectly ordered crystals, without zero-point energy, spin–orbit coupling, a Hubbard U or long-range dispersion forces. VASP gives the energies, forces and stresses, and our own optimiser moves the atoms and the cell, with the stress corrected for the finite cutoff."}, "values": {"volume_Å3_per_atom": 11.83, "density_g_per_cm3": 5.17, "formation_energy_eV_per_atom": -0.63, "band_gap_eV": 0.0, "magnetic_order": "none"}, "structure": {"cell": {"a": 3.272, "c": 3.826}, "sites": [["Y", "1a", 0, 0, 0], ["B", "2d", "1/3", "2/3", 0.5]], "relaxed_in": "PBEsol", "starting_structure": "a measured one from the Crystallography Open Database", "before_relaxation": {"space_group": "P6/mmm", "cell": {"a": 3.304, "c": 3.846}, "sites": [["Y", "1a", 0, 0, 0], ["B", "2d", "1/3", "2/3", 0.5]]}}, "measured": ["Measured at an unlisted temperature: a = 3.304 Å and c = 3.846 Å (High Temperatures-High Pressures 22, 453, 1990; COD 1510853). The relaxed volume is 2.4% smaller."], "notes_on_the_results": {"notes": ["Relaxed YB₂: space group P6/mmm, 3 atoms in the primitive cell, 11.83 Å³ per atom, 5.17 g/cm³", "Neighbours: Y has 12 B at 2.69 Å and 6 Y at 3.27 Å. B has 3 B at 1.89 Å and 6 Y at 2.69 Å.", "Formation energy: −0.630 eV per atom, from hcp Y (space group P6_3/mmc) and α-rhombohedral B (space group R-3m).", "Magnetism: no moments. No lower state came from starting with parallel spins.", "Band gap (PBEsol): none, so it is a metal. The density of states at the Fermi level, averaged over about 0.1 eV, is 0.33 per eV per atom."]}, "run_times": {"this_calculation": ["VASP, PBEsol single point, 3 runs (3 atoms, light settings): from 9 s (180 k-points, spin-polarised) to 11 s (900 k-points, spin-polarised) on 16 vCPUs, summing to 29 s.", "The learned potential PET-OMat, finite-difference Hessian to precondition DFT's relaxation, 2 runs (3 atoms): 9 s each on 4 vCPUs (Intel Xeon).", "VASP, PBEsol relaxation, 2 runs (3 atoms, 3 steps): 14 s (648 k-points) and 26 s (3,584 k-points) on 16 vCPUs (Intel Xeon).", "VASP, PBEsol single point with band energies (3 atoms, 1,440 k-points, bands at 248 k-points): 15 s on 16 vCPUs (Intel Xeon).", "Together these used 24 vCPU-minutes."]}}